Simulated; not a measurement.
{"material": "Ibam Ti₆Ge₅(110) on Pm-3m RuAl(100)", "family": "joints between two conductors", "design": {"substrate": "RuAl", "film": "Ti6Ge5", "fit": 1}, "method": "One abrupt interface between two stoichiometric slabs in vacuum, at 0 K, with the film strained to the substrate. Indices are on the axes of each space group's standard setting. Each crystal was relaxed beforehand in r²SCAN+rVV10 in VASP. The learned potential PET-MAD ranked its faces and endings, and with D3 chose the arrangement, and but for magnetic metals and some other magnets set the film's thinning and inner displacements and each slab's far face, which DFT holds as they are. r²SCAN+rVV10 in our DFT code (PAW, 480 eV, dipole correction) relaxed up to 6 Å on each side of the interface, and the same atoms of each slab alone, for up to three pairs of endings. The values are those of the pair with the highest work of separation less the cost of its two cuts, which is the potential's less what the bare slabs gain in DFT.", "check_against_measurements": {"summary": "The works were compared with published values for 30 pairs. The 6 pairs of solid elements, whose values rest on estimated surface energies, were 0.27 J/m² off (root mean square), but the 24 of a metal on a carbide, nitride or boride, mostly measured as liquid drops and then raised by 28% (the median by which the solid metals' calculated surface energies exceed their liquids' measured surface tensions), were 1.3 J/m² too high on average, and their differences hardly beat predicting none (1.15 against 1.26 J/m²). The work functions of 41 faces, nearly all of elements, were 0.31 eV off, and 0.11 eV too low on average. Works between other compounds, and the distance, are unchecked. About a fifth of the library was added after this comparison: most of its magnets, ordered alloys and semimetals, every crystal of over 24 atoms, and those with Pr, Nd or a noble gas.", "properties": {"work of separation": {"bar": "missed, with an error in a change of 1.18 J/m², against a bar of 0.45 and 1.44 for predicting no change", "least_change_taken_as_resolved": "1.45 J/m²"}, "contact potential": {"bar": "missed, with an error in a change of 0.41 eV, against a bar of 0.30 and 0.82 for predicting no change", "least_change_taken_as_resolved": "0.45 eV"}}}, "warnings": ["Nothing tests how far the two crystals would react in time, or whether this interface could be grown. Other faces, endings or oxygen contents can give very different values."], "caution": "Some of these results are doubtful; see the notes after them.", "substrate": {"formula": "RuAl", "space_group": "Pm-3m", "lattice_lengths_A": [2.979, 2.979, 2.979], "face": "(100)", "cells_in_the_ending": 1, "outer_planes_before_relaxing": "Ru, Al at 1.5 Å, Ru at 3.0 Å", "on_the_relaxed_bare_face": "each element's outermost atom lies at a depth of 0.0 Å for Ru and 1.4 Å for Al", "bare_work_function_eV": 4.48}, "film": {"formula": "Ti6Ge5", "space_group": "Ibam", "lattice_lengths_A": [7.916, 16.842, 5.202], "face": "(110)", "cells_in_the_ending": 1, "outer_planes_before_relaxing": "Ge, Ti₃Ge at 0.7 Å, Ti at 1.1 Å, Ti at 1.6 Å", "on_the_relaxed_bare_face": "each element's outermost atom lies at a depth of 0.0 Å for Ge and 0.6 Å for Ti", "note": "The lattice lengths are the unstrained crystal's, and the bare levels the strained film's.", "bare_work_function_eV": 4.64}, "fit": "2 cells of Ti₆Ge₅(110) on 11 of RuAl(100), with [1-11] along [013], in 97.6 Å² and 176 atoms; the film is strained by +3.5% and −2.5% in the plane and +0.1% along its normal", "values": {"work_of_separation_J_per_m2": 5.38, "shortest_distance_across_A": 2.29, "contact_potential_eV": 0.16}, "standard_errors": {"work_of_separation_J_per_m2": 0.11, "contact_potential_eV": 0.17, "shortest_distance_across_A": 0.02}, "definitions": {"work_of_separation_J_per_m2": "The energy to part the interface into two relaxed slabs, with the film still strained.", "shortest_distance_across_A": "The shortest distance between an atom of the substrate and one of the film.", "contact_potential_eV": "The film's work function less the substrate's, on the bare faces that join.", "standard_errors": "Rough allowances for tied endings, a field in a slab, charge in r²SCAN's bands or a semimetal's gap on the k-mesh. They aren't statistical, and leave out the method's own error."}, "search": ["the learned potential PET-MAD, with D3's dispersion, relaxed 48 placings of 6 pairs of endings, and has a work of separation of 5.50 J/m² for this one", "RuAl ends, before relaxing and in one cell of its face, in Ru, Al at 1.5 Å, Ru at 3.0 Å", "Ti₆Ge₅ ends, before relaxing and in one cell of its face, in Ge, Ti₃Ge at 0.7 Å, Ti at 1.1 Å, Ti at 1.6 Å"], "other_endings": ["in the same DFT with Ti₆Ge₅ ending in Ge, Ge at 0.4 Å, Ti₃Ge at 1.1 Å, Ti at 1.5 Å, which ranks 0.10 J/m² behind: contact potential +0.40 eV and work of separation 5.29 J/m², with a bare work function of 4.89 eV for Ti₆Ge₅ and Ti–Ru nearest across (its joined cell's furthest atom, of Ru, moved 1.81 Å; less sure, for a rearranged joined cell and the start of a reaction or of mixing)", "in the same DFT with Ti₆Ge₅ ending in Ge, Ge at 0.4 Å, Ge at 0.8 Å, Ti₃Ge at 1.5 Å, which ranks 0.23 J/m² behind: contact potential +0.50 eV and work of separation 5.17 J/m², with a bare work function of 4.98 eV for Ti₆Ge₅ and Ge–Ru nearest across (its joined cell's furthest atom, of Ti, moved 1.36 Å; less sure, for a rearranged joined cell)", "another pair of endings ties with the first, in this ranking or in the potential's alone, so its values could have come first"], "bonding": "shortest distance across 2.29 Å (Ge–Ru, the film's atom first); contacts within 1.17 times their covalent radii and 0.7 Å of both atoms' shortest: Ge–Ru 12.3 per nm² at 2.29–2.84 Å, Ti–Ru 27.7 per nm² at 2.35–3.11 Å, Ge–Al 1.0 per nm² at 2.71 Å, Ti–Al 2.0 per nm² at 3.03–3.08 Å", "structure": {"cell_A": [[2.979, 8.936, 0.0], [-8.936, 5.957, 0.0], [0.0, 0.0, 38.4]], "symbols": "Al Ru Al Ru Al Ru Al Ru Al Ru Al Ru Al Ru Al Ru Al Ru Al Ru Al Ru Al Ru Al Ru Al Ru Al Ru Al Ru Al Ru Al Ru Al Ru Al Ru Al Ru Al Ru Al Ru Al Ru Al Ru Al Ru Al Ru Al Ru Al Ru Al Ru Al Ru Al Ru Al Ru Al Ru Al Ru Al Ru Al Ru Al Ru Al Ru Al Ru Al Ru Al Ru Al Ru Al Ru Ge Ge Ge Ge Ti Ti Ti Ti Ti Ti Ge Ge Ge Ge Ti Ti Ti Ti Ti Ti Ge Ge Ge Ge Ge Ge Ti Ti Ti Ti Ti Ti Ge Ge Ge Ge Ti Ti Ti Ti Ti Ti Ge Ge Ge Ge Ge Ge Ti Ti Ti Ti Ti Ti Ge Ge Ge Ge Ti Ti Ti Ti Ti Ti Ge Ge Ge Ge Ge Ge Ti Ti Ti Ti Ti Ti Ge Ge Ge Ge Ti Ti Ti Ti Ti Ti Ge Ge", "substrate_atoms": 88, "positions_from_the_learned_potential_A": [[-4.47, 7.45, 6.52], [-5.96, 5.96, 7.78], [-4.47, 7.45, 9.34], [-5.96, 5.96, 10.79], [-4.47, 7.44, 12.27], [-5.96, 5.97, 13.8], [-4.47, 7.48, 15.24], [-5.92, 6.07, 17.02], [-4.47, 10.43, 6.52], [-5.96, 8.93, 7.78], [-4.47, 10.42, 9.34], [-5.96, 8.94, 10.79], [-4.46, 10.43, 12.28], [-5.95, 8.92, 13.74], [-4.43, 10.44, 15.23], [-5.99, 9.0, 16.59], [-4.47, 13.41, 6.52], [-5.96, 11.91, 7.78], [-4.47, 13.4, 9.34], [-5.96, 11.91, 10.79], [-4.46, 13.4, 12.28], [-5.94, 11.91, 13.75], [-4.43, 13.38, 15.22], [-6.06, 11.84, 16.77], [-1.49, 4.47, 6.52], [-2.98, 2.98, 7.78], [-1.49, 4.47, 9.34], [-2.98, 2.98, 10.79], [-1.5, 4.47, 12.27], [-2.97, 2.99, 13.77], [-1.49, 4.5, 15.2], [-2.96, 2.99, 16.81], [-1.49, 7.45, 6.52], [-2.98, 5.96, 7.78], [-1.49, 7.45, 9.34], [-2.98, 5.96, 10.79], [-1.5, 7.44, 12.27], [-3.0, 5.96, 13.78], [-1.49, 7.41, 15.2], [-3.0, 6.04, 16.79], [-1.49, 10.43, 6.52], [-2.98, 8.93, 7.78], [-1.49, 10.42, 9.34], [-2.98, 8.94, 10.79], [-1.5, 10.44, 12.27], [-2.98, 8.93, 13.76], [-1.5, 10.43, 15.17], [-2.94, 8.89, 16.9], [-4.47, 4.47, 6.52], [-2.98, 11.91, 7.78], [-4.47, 4.47, 9.34], [-2.98, 11.91, 10.79], [-4.47, 4.47, 12.29], [-2.96, 11.92, 13.79], [-4.48, 4.5, 15.28], [-2.84, 11.8, 16.85], [-7.45, 7.45, 6.52], [-5.96, 14.89, 7.78], [-7.45, 7.45, 9.34], [-5.96, 14.89, 10.79], [-7.44, 7.44, 12.27], [-8.92, 5.95, 13.75], [-7.5, 7.43, 15.26], [2.92, 8.83, 16.71], [-7.45, 10.43, 6.52], [0.0, 2.98, 7.78], [-7.45, 10.42, 9.34], [0.0, 2.98, 10.79], [-7.44, 10.42, 12.27], [-0.01, 2.97, 13.76], [1.47, 4.42, 15.13], [-0.09, 3.03, 16.84], [1.49, 7.45, 6.52], [0.0, 5.96, 7.78], [1.49, 7.45, 9.34], [0.0, 5.96, 10.79], [1.5, 7.44, 12.26], [-0.0, 5.95, 13.74], [1.49, 7.45, 15.12], [0.16, 5.93, 16.72], [-1.49, 1.49, 6.52], [0.0, 8.93, 7.78], [-1.49, 1.49, 9.34], [0.0, 8.94, 10.79], [-1.49, 1.49, 12.27], [-0.01, 8.94, 13.71], [-1.47, 1.5, 15.2], [-0.08, 8.96, 16.57], [-1.84, 4.26, 31.88], [-3.65, 2.56, 31.54], [-4.5, 10.85, 30.68], [-4.57, 5.86, 30.44], [-3.08, 12.85, 30.31], [-4.57, 8.36, 30.12], [-2.27, 6.82, 30.09], [-1.76, 10.02, 29.73], [-2.84, 3.88, 29.43], [-4.47, 10.84, 28.09], [-2.99, 8.29, 28.04], [0.33, 10.64, 27.98], [-1.95, 12.16, 27.98], [-1.62, 5.49, 27.89], [-4.61, 5.98, 27.75], [-1.82, 9.94, 26.58], [-2.77, 3.87, 26.15], [-4.51, 8.44, 25.78], [-2.28, 6.95, 25.78], [-5.97, 4.0, 25.69], [-4.42, 10.96, 25.58], [-4.59, 5.97, 25.01], [-0.97, 11.13, 24.58], [-2.53, 8.95, 24.2], [-1.89, 5.17, 23.78], [-3.58, 12.13, 23.18], [-0.54, 7.13, 23.06], [-1.99, 2.72, 22.89], [-4.2, 4.19, 23.03], [-3.7, 7.32, 22.69], [-1.72, 10.15, 22.2], [-1.82, 5.08, 20.96], [-4.43, 5.59, 20.91], [-1.68, 7.9, 20.76], [-3.81, 9.45, 20.72], [-3.65, 2.91, 20.69], [-3.46, 12.2, 20.55], [-3.65, 7.42, 18.83], [-1.53, 10.19, 18.44], [-6.3, 5.9, 19.41], [-4.25, 4.37, 18.36], [-4.66, 10.43, 18.24], [-1.5, 4.82, 18.14], [-4.38, 13.18, 17.93], [-6.31, 7.24, 31.88], [-8.12, 5.54, 31.54], [-0.03, 7.87, 30.68], [-0.11, 2.88, 30.44], [1.38, 9.87, 30.31], [-0.11, 5.38, 30.12], [-6.74, 9.8, 30.09], [-6.22, 13.0, 29.73], [-7.31, 6.86, 29.43], [-0.0, 7.86, 28.09], [1.48, 5.31, 28.04], [-4.14, 13.62, 27.98], [2.52, 9.18, 27.98], [-6.09, 8.47, 27.89], [-0.14, 3.0, 27.75], [-6.29, 12.92, 26.58], [-7.24, 6.85, 26.15], [-0.05, 5.46, 25.78], [-6.75, 9.92, 25.78], [-1.5, 1.02, 25.69], [0.05, 7.98, 25.58], [-0.12, 2.99, 25.01], [-5.44, 14.11, 24.58], [1.94, 5.97, 24.2], [-6.36, 8.15, 23.78], [0.88, 9.13, 23.36], [-4.97, 10.11, 23.07], [-6.42, 5.71, 22.84], [0.23, 1.26, 23.09], [0.78, 4.29, 22.69], [-6.2, 13.08, 22.2], [-6.39, 8.17, 21.22], [-0.19, 2.71, 20.88], [-6.04, 10.87, 20.75], [0.53, 6.35, 20.79], [-8.26, 6.02, 20.88], [0.86, 9.21, 20.9], [1.04, 4.36, 18.83], [-6.45, 12.94, 19.23], [-1.86, 2.58, 18.95], [-8.38, 7.35, 18.48], [-0.76, 7.29, 18.35], [-6.05, 8.29, 18.77], [1.24, 9.05, 18.47]], "relaxed_positions_A": [[-4.47, 7.45, 6.52], [-5.96, 5.96, 7.78], [-4.47, 7.45, 9.34], [-5.96, 5.96, 10.79], [-4.47, 7.44, 12.27], [-5.96, 5.97, 13.81], [-4.47, 7.48, 15.29], [-5.91, 6.07, 17.03], [-4.47, 10.43, 6.52], [-5.96, 8.93, 7.78], [-4.47, 10.42, 9.34], [-5.96, 8.94, 10.79], [-4.46, 10.43, 12.29], [-5.94, 8.91, 13.76], [-4.41, 10.41, 15.26], [-6.03, 9.04, 16.64], [-4.47, 13.41, 6.52], [-5.96, 11.91, 7.78], [-4.47, 13.4, 9.34], [-5.96, 11.91, 10.79], [-4.45, 13.4, 12.29], [-5.93, 11.9, 13.78], [-4.43, 13.38, 15.25], [-6.07, 11.84, 16.79], [-1.49, 4.47, 6.52], [-2.98, 2.98, 7.78], [-1.49, 4.47, 9.34], [-2.98, 2.98, 10.79], [-1.5, 4.47, 12.29], [-2.97, 2.99, 13.8], [-1.5, 4.51, 15.22], [-2.94, 2.94, 16.87], [-1.49, 7.45, 6.52], [-2.98, 5.96, 7.78], [-1.49, 7.45, 9.34], [-2.98, 5.96, 10.79], [-1.5, 7.44, 12.27], [-3.01, 5.96, 13.8], [-1.49, 7.42, 15.23], [-2.97, 6.04, 16.82], [-1.49, 10.43, 6.52], [-2.98, 8.93, 7.78], [-1.49, 10.42, 9.34], [-2.98, 8.94, 10.79], [-1.5, 10.44, 12.28], [-2.98, 8.92, 13.77], [-1.51, 10.42, 15.2], [-2.93, 8.88, 16.95], [-4.47, 4.47, 6.52], [-2.98, 11.91, 7.78], [-4.47, 4.47, 9.34], [-2.98, 11.91, 10.79], [-4.48, 4.47, 12.29], [-2.96, 11.92, 13.82], [-4.48, 4.49, 15.32], [-2.83, 11.77, 16.91], [-7.45, 7.45, 6.52], [-5.96, 14.89, 7.78], [-7.45, 7.45, 9.34], [-5.96, 14.89, 10.79], [-7.44, 7.45, 12.28], [-8.91, 5.95, 13.77], [-7.5, 7.43, 15.3], [2.93, 8.84, 16.75], [-7.45, 10.43, 6.52], [0.0, 2.98, 7.78], [-7.45, 10.42, 9.34], [0.0, 2.98, 10.79], [-7.44, 10.42, 12.28], [-0.02, 2.96, 13.77], [1.45, 4.42, 15.12], [-0.13, 3.05, 16.88], [1.49, 7.45, 6.52], [0.0, 5.96, 7.78], [1.49, 7.45, 9.34], [0.0, 5.96, 10.79], [1.51, 7.44, 12.28], [-0.01, 5.96, 13.76], [1.49, 7.46, 15.15], [0.21, 5.93, 16.78], [-1.49, 1.49, 6.52], [0.0, 8.93, 7.78], [-1.49, 1.49, 9.34], [0.0, 8.94, 10.79], [-1.49, 1.48, 12.28], [-0.02, 8.93, 13.73], [-1.47, 1.48, 15.21], [-0.09, 8.95, 16.61], [-1.84, 4.29, 31.96], [-3.64, 2.59, 31.62], [-4.49, 10.88, 30.77], [-4.57, 5.88, 30.52], [-3.08, 12.87, 30.39], [-4.57, 8.39, 30.2], [-2.27, 6.85, 30.17], [-1.75, 10.05, 29.81], [-2.84, 3.91, 29.51], [-4.47, 10.86, 28.17], [-2.99, 8.31, 28.12], [0.33, 10.67, 28.06], [-1.94, 12.18, 28.06], [-1.61, 5.51, 27.97], [-4.6, 6.0, 27.83], [-1.82, 9.97, 26.66], [-2.76, 3.89, 26.23], [-4.51, 8.46, 25.86], [-2.28, 6.97, 25.87], [-5.96, 4.03, 25.77], [-4.41, 10.98, 25.66], [-4.59, 5.99, 25.09], [-0.97, 11.15, 24.67], [-2.52, 8.97, 24.28], [-1.89, 5.19, 23.86], [-3.57, 12.13, 23.26], [-0.55, 7.15, 23.13], [-1.99, 2.74, 22.96], [-4.2, 4.21, 23.1], [-3.68, 7.35, 22.77], [-1.71, 10.14, 22.27], [-1.83, 5.08, 21.05], [-4.46, 5.65, 20.97], [-1.67, 7.9, 20.82], [-3.79, 9.46, 20.78], [-3.67, 2.94, 20.77], [-3.51, 12.24, 20.62], [-3.63, 7.42, 18.88], [-1.56, 10.2, 18.57], [-6.31, 5.91, 19.4], [-4.24, 4.37, 18.39], [-4.64, 10.44, 18.28], [-1.49, 4.85, 18.23], [-4.38, 13.18, 17.95], [-6.3, 7.26, 31.96], [-8.11, 5.56, 31.62], [-0.03, 7.9, 30.77], [-0.1, 2.9, 30.52], [1.39, 9.89, 30.39], [-0.1, 5.41, 30.2], [-6.74, 9.82, 30.17], [-6.22, 13.02, 29.81], [-7.31, 6.89, 29.51], [0.0, 7.88, 28.17], [1.48, 5.33, 28.12], [-4.13, 13.65, 28.06], [2.52, 9.2, 28.06], [-6.08, 8.49, 27.97], [-0.14, 3.02, 27.83], [-6.28, 12.95, 26.66], [-7.23, 6.87, 26.23], [-0.04, 5.48, 25.86], [-6.74, 9.95, 25.87], [-1.49, 1.05, 25.77], [0.05, 8.0, 25.66], [-0.12, 3.02, 25.09], [-5.43, 14.13, 24.67], [1.94, 5.99, 24.28], [-6.35, 8.17, 23.86], [0.87, 9.14, 23.42], [-4.97, 10.12, 23.12], [-6.43, 5.72, 22.94], [0.23, 1.26, 23.15], [0.81, 4.31, 22.78], [-6.21, 13.09, 22.27], [-6.37, 8.16, 21.25], [-0.17, 2.73, 20.96], [-6.03, 10.89, 20.79], [0.54, 6.35, 20.85], [-8.23, 5.99, 20.92], [0.87, 9.2, 20.94], [1.02, 4.34, 18.94], [-6.51, 12.92, 19.18], [-1.88, 2.61, 19.02], [-8.36, 7.39, 18.52], [-0.76, 7.34, 18.39], [-6.02, 8.28, 18.8], [1.24, 9.09, 18.51]], "largest_force_eV_per_A": 0.029}, "notes_on_the_results": {"warnings": ["The joined cell has rearranged, moving an atom of Ge in Ti₆Ge₅ by 1.3 Å, and another search could end elsewhere."]}, "run_times": ["structure search with the learned potential PET-MAD and D3 (176 atoms): 445 s on 16 vCPUs (AMD EPYC).", "r²SCAN+rVV10 relaxation of a slab in our DFT code, 7 runs (88 to 176 atoms): 111 to 495 s each on 16 vCPUs (AMD EPYC, Intel Xeon).", "r²SCAN+rVV10 single point of a slab in our DFT code, 3 runs (176 atoms): 214 to 377 s each on 60 vCPUs (Intel Xeon).", "r²SCAN+rVV10 single point of a slab in our DFT code, 4 runs (88 atoms): 75 to 294 s each on 16 vCPUs (AMD EPYC)."]}